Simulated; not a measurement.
{"material": "amorphous Si₉₂Ca₈ oxide", "nominal_atomic_percent": {"Ca": 2.74, "O": 65.75, "Si": 31.51}, "how_its_cells_were_made": "The learned potential PET-MAD-S 1.6 cooled 6 melts of about 100 atoms (starting temperature 4400 to 4500 K) at 96 to 99 K/ps, with its pressure corrected to DFT's, to 45% of their starting temperature, and then to 300 K in a few ps. VASP, in r²SCAN+rVV10 without spin, then relaxed each glass's atoms and volume at 0 K. Springs kept the hot anions from pairing. So fast a quench leaves more disorder than a real glass has, and the composition may really crystallise or unmix.", "cell": "Number 3 of 6. One cell's values scatter about the glass's.", "atoms_in_the_cell": {"Ca": 2, "O": 66, "Si": 32}, "structure": {"method": "A learned potential's quench, last relaxed in r²SCAN+rVV10 by our DFT code.", "cubic_cell_side_angstrom": 11.388, "positions_angstrom": {"Ca": [[7.77, 10.38, 7.12], [7.56, 7.11, 7.61]], "O": [[8.24, 8.38, 5.89], [4.96, 7.16, 0.67], [0.27, 8.76, 0.67], [9.37, 5.61, 1.76], [1.54, 4.03, 10.03], [0.58, 1.68, 10.26], [8.85, 6.93, 10.07], [1.82, 2.32, 8.05], [1.23, 9.28, 3.11], [6.77, 8.56, 10.79], [2.12, 5.3, 6.9], [2.58, 7.88, 1.44], [3.5, 5.55, 2.13], [3.26, 8.98, 7.88], [2.11, 10.93, 10.91], [0.95, 6.37, 9.11], [11.35, 2.16, 3.81], [6.92, 2.63, 9.5], [3.78, 10.1, 3.18], [0.27, 5.78, 0.19], [8.13, 6.63, 3.88], [9.33, 3.48, 6.23], [9.13, 9.1, 3.5], [4.06, 0.64, 9.62], [5.68, 7.87, 8.29], [2.42, 9.56, 5.41], [8.18, 1.09, 6.8], [7.39, 2.22, 4.57], [7.11, 5.15, 10.41], [4.7, 3.35, 2.78], [0.68, 1.0, 6.11], [8.8, 4.99, 8.38], [1.02, 11.23, 8.46], [5.78, 0.35, 3.14], [5.9, 9.4, 1.81], [7.02, 2.29, 2.01], [3.66, 4.8, 4.7], [0.27, 6.94, 2.52], [5.5, 3.62, 0.32], [1.17, 7.74, 6.93], [1.62, 6.42, 4.58], [4.29, 9.5, 10.16], [10.59, 11.12, 4.38], [2.84, 6.05, 10.98], [10.92, 5.55, 7.02], [7.42, 7.3, 1.51], [11.15, 4.77, 3.95], [6.89, 3.48, 6.84], [10.85, 3.34, 8.46], [5.26, 1.69, 7.53], [2.01, 3.59, 3.01], [4.37, 11.25, 0.82], [10.44, 7.23, 4.83], [11.11, 3.63, 1.61], [10.32, 10.73, 1.77], [1.8, 0.26, 3.91], [6.84, 4.88, 2.32], [3.6, 7.24, 5.93], [5.37, 10.48, 7.94], [10.9, 10.75, 10.56], [8.34, 0.23, 3.15], [8.36, 9.05, 8.75], [3.16, 0.34, 7.06], [5.16, 4.08, 8.92], [9.13, 9.15, 0.04], [9.62, 4.42, 10.86]], "Si": [[6.06, 2.94, 8.11], [6.22, 8.14, 0.85], [6.03, 3.56, 1.86], [0.84, 0.09, 10.06], [4.72, 9.06, 8.61], [8.96, 7.88, 4.56], [7.13, 1.27, 3.27], [1.09, 8.2, 1.93], [9.59, 10.62, 3.2], [3.72, 10.9, 10.76], [0.12, 6.35, 4.01], [8.64, 5.35, 9.98], [4.97, 10.65, 2.23], [0.83, 2.87, 9.2], [4.44, 0.44, 8.05], [0.39, 3.54, 3.09], [6.12, 3.88, 10.25], [1.67, 0.86, 7.37], [10.45, 4.88, 0.81], [7.99, 2.48, 6.09], [0.41, 0.8, 4.54], [3.48, 6.65, 0.95], [9.99, 4.27, 7.47], [3.45, 4.31, 3.15], [8.29, 8.49, 10.23], [10.5, 9.85, 0.43], [7.94, 6.07, 2.38], [2.81, 5.88, 5.53], [2.62, 8.41, 6.53], [1.4, 5.58, 10.44], [0.92, 6.25, 7.51], [2.35, 10.13, 3.9]]}}, "density": {"method": "The volume that VASP's r²SCAN+rVV10 gave after the learned potential's quench.", "known_error": "It was 4% from the measured density (root mean square) in 45 oxide glasses and dense films.", "g_per_cm3": 2.29}, "thermal_conductivity": {"method": "Calculated by the harmonic theory of Allen and Feldman, in r²SCAN+rVV10 without spin, by our plane-wave PAW DFT code. That relaxed the cell's atoms again at its volume, to 0.003 eV/Å, and found its force constants by perturbation theory, at 500 eV and Γ. They were interpolated to 4×4×4 wavevectors, with the long-ranged forces of the Born charges. A mode's diffusivity sums its couplings to the others by the heat flux, and we gave that sum's delta function a Gaussian's standard deviation of 1.5 meV, which is four spacings of the lower half of the modes. The modes have Bose–Einstein statistics, and the structure is frozen at every temperature. Anharmonicity, the long free paths of sound waves, any electrons' heat and a film's interfaces are left out.", "known_error": "It usually reads low, and it failed its check on films. For about 55 bulk oxide glasses at room temperature, it gave a median 0.8 of the measured value, and 0.65 to 1.1 for eight in ten. About a quarter of those were measured as diffusivities, which we multiplied by our own heat capacities. For 19 oxide and nitride films the median was 0.8 too, but that range was 0.5 to 1.6, and it predicted the changes between one laboratory's films no better than assuming none. In–Zn and In–Ga–Zn oxides read 0.45 to 0.75, and no oxide of Hf or Zr could be checked. Other temperatures are nearly unchecked, and the cold values can be much lower still, as Si₃N₄'s was at 100 K.", "at_300_k_w_per_m_k": 0.948, "along_x_y_and_z_at_300_k_w_per_m_k": [0.927, 0.902, 1.02], "by_temperature_w_per_m_k": {"100 K": 0.475, "150 K": 0.658, "200 K": 0.786, "250 K": 0.879, "300 K": 0.948, "400 K": 1.04, "500 K": 1.1, "600 K": 1.14}}, "dielectric_response": {"method": "Perturbation theory in r²SCAN+rVV10 by our DFT code, on a shifted 2×2×2 mesh, with the ions' part from the harmonic modes at Γ. One soft mode can dominate that part in a cell.", "known_error": "These weren't themselves checked against measurements. In 356 oxide cells both constants were a median 2% above those of a method in VASP, whose static constant erred by about 25% against measured oxides. That one was 1.6 to 1.8 times too high for five of nine films with much La or Zr, and only 0.4 to 0.6 of the four highest measured constants, those of Nb₂O₅, SrTa₂O₆, LaLuO₃ and a bismuth borate.", "electronic_dielectric_constant": 2.2, "static_dielectric_constant": 4.16, "mean_born_charges_e": {"Ca": 2.3, "O": -1.62, "Si": 3.2}}, "run_times": ["r²SCAN+rVV10 relaxation, perturbation theory with a field and Allen–Feldman sums in our DFT code (100 atoms): 490 s on 16 vCPUs (AMD EPYC)."]}